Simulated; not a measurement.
{"material": "amorphous B₀.₇Si₀.₃O₁.₆₅ on GaN", "family": "amorphous insulators on GaN and silicon carbide", "design": {"channel": "GaN", "host": "B", "guest": "Si", "share": 0.3, "nitrogen": 0}, "what": "one periodic stack of amorphous B₀.₇Si₀.₃O₁.₆₅ and GaN(0001), with two interfaces", "formula": "Ga120B34H18N120O90Si15", "method": "Quenched from the melt with the learned potential PET-MAD, and partly relaxed in r²SCAN with the channel's inner planes held. The barriers use this stack's line-up, HSE06 edges for the channel, and dielectric-dependent PBE0 edges for the vibrating glass. The channel is two mirrored halves, whose backs are capped with hydrogen and face each other across a gap.", "check_against_measurements": {"summary": "Barriers for holes were compared with 18 photoemission values from three groups, mostly of simple oxides on GaN. A change of insulator within one group's values was 0.63 eV off, against 1.03 eV for predicting no change, but among the metal oxides alone it was hardly better than predicting no change. Barriers for electrons failed the same check (1.6 eV off, no better than no change), and oxynitrides, the interface's own dipole and the other properties are unchecked.", "properties": {"barrier for holes": {"bar": "missed, with an error in a change of 0.63 eV, where 0.5 was allowed and predicting no change gives 1.03", "least_change_taken_as_resolved": "0.65 eV"}}, "failed": {"barrier for electrons": "an error in a change of 1.63 eV, against a bar of 0.50 and 1.60 for predicting no change"}}, "known_limit": "Against 12 measured cases on GaN and SiC, ten of this method's conduction edges were within about 0.8 eV, as often high as low. MgO's was about 3 eV too low, and that of an oxide of Al and Ti 1.5 eV too high. So a change in the barrier for electrons between insulators was no better than predicting none.", "caveats": ["By our own rule, a cell is partly crystallised if its cations' strongest Bragg peak is over half a perfect crystal's. Glassy ones have 0.15 to 0.4 of it, and some lie between.", "The hybrid's gaps of these glasses can miss those of real films by about 2 eV either way. Silica's is 9.9 eV against a measured 8.9 (Afanas'ev and Stesmans, 2000), and MgO's barriers on GaN are 2.3 eV for holes and 0.1 for electrons, against a measured 1.2 and 2.8 (Supardan and colleagues, 2019)."], "quench_ps": 13.8, "partly_crystallised": false, "strongest_bragg_peak_of_the_cations": 0.19, "barriers_ev": {"electrons": 3.778, "holes": 3.276}, "r2scan_gap_at_one_k_point_ev": 2.358, "largest_force_left_ev_angstrom": 0.102, "structure_from_learned_potential": {"lattice_angstrom": [[9.567, 5.524, 0.0], [-9.567, 5.524, 0.0], [0.0, 0.0, 47.853]], "sites_fractional": [["Ga", 0.9974, 0.4965, 0.588], ["Ga", 0.1641, 0.8333, 0.5848], ["Ga", 0.9869, 0.9936, 0.5882], ["Ga", 0.1648, 0.3338, 0.5869], ["Ga", 0.3345, 0.6727, 0.5853], ["Ga", 0.3285, 0.1656, 0.589], ["Ga", 0.4915, 0.4949, 0.5844], ["Ga", 0.6621, 0.8316, 0.5851], ["Ga", 0.4989, 0.9995, 0.5816], ["Ga", 0.6603, 0.325, 0.5873], ["Ga", 0.8345, 0.6781, 0.587], ["Ga", 0.829, 0.1552, 0.5888], ["N", 0.1612, 0.6627, 0.5735], ["N", 0.331, 0.0007, 0.5731], ["N", 0.1651, 0.167, 0.5739], ["N", 0.3277, 0.5032, 0.5721], ["N", 0.4984, 0.8335, 0.571], ["N", 0.4964, 0.3282, 0.5735], ["N", 0.6602, 0.6601, 0.5724], ["N", 0.8262, 0.9949, 0.5716], ["N", 0.6677, 0.166, 0.5713], ["N", 0.8307, 0.5013, 0.5764], ["N", 0.0027, 0.8378, 0.5719], ["N", 0.994, 0.3289, 0.5752], ["Ga", 0.1657, 0.6656, 0.5323], ["Ga", 0.3325, 0.001, 0.532], ["Ga", 0.1667, 0.1665, 0.5331], ["Ga", 0.3324, 0.5003, 0.5317], ["Ga", 0.5005, 0.833, 0.5309], ["Ga", 0.4993, 0.3316, 0.5326], ["Ga", 0.666, 0.6658, 0.5321], ["Ga", 0.8329, 1.0, 0.532], ["Ga", 0.6681, 0.1673, 0.5315], ["Ga", 0.8328, 0.5003, 0.5333], ["Ga", 0.0, 0.8347, 0.5318], ["Ga", 0.9988, 0.3319, 0.5331], ["N", 0.0, 0.5, 0.5187], ["N", 0.1667, 0.8333, 0.5187], ["N", 0.0, 0.0, 0.5187], ["N", 0.1667, 0.3333, 0.5187], ["N", 0.3333, 0.6667, 0.5187], ["N", 0.3333, 0.1667, 0.5187], ["N", 0.5, 0.5, 0.5187], ["N", 0.6667, 0.8333, 0.5187], ["N", 0.5, 0.0, 0.5187], ["N", 0.6667, 0.3333, 0.5187], ["N", 0.8333, 0.6667, 0.5187], ["N", 0.8333, 0.1667, 0.5187], ["Ga", 0.0, 0.5, 0.4778], ["Ga", 0.1667, 0.8333, 0.4778], ["Ga", 0.0, 0.0, 0.4778], ["Ga", 0.1667, 0.3333, 0.4778], ["Ga", 0.3333, 0.6667, 0.4778], ["Ga", 0.3333, 0.1667, 0.4778], ["Ga", 0.5, 0.5, 0.4778], ["Ga", 0.6667, 0.8333, 0.4778], ["Ga", 0.5, 0.0, 0.4778], ["Ga", 0.6667, 0.3333, 0.4778], ["Ga", 0.8333, 0.6667, 0.4778], ["Ga", 0.8333, 0.1667, 0.4778], ["N", 0.1667, 0.6667, 0.4644], ["N", 0.3333, 1.0, 0.4644], ["N", 0.1667, 0.1667, 0.4644], ["N", 0.3333, 0.5, 0.4644], ["N", 0.5, 0.8333, 0.4644], ["N", 0.5, 0.3333, 0.4644], ["N", 0.6667, 0.6667, 0.4644], ["N", 0.8333, 1.0, 0.4644], ["N", 0.6667, 0.1667, 0.4644], ["N", 0.8333, 0.5, 0.4644], ["N", 0.0, 0.8333, 0.4644], ["N", 1.0, 0.3333, 0.4644], ["Ga", 0.1667, 0.6667, 0.4235], ["Ga", 0.3333, 1.0, 0.4235], ["Ga", 0.1667, 0.1667, 0.4235], ["Ga", 0.3333, 0.5, 0.4235], ["Ga", 0.5, 0.8333, 0.4235], ["Ga", 0.5, 0.3333, 0.4235], ["Ga", 0.6667, 0.6667, 0.4235], ["Ga", 0.8333, 1.0, 0.4235], ["Ga", 0.6667, 0.1667, 0.4235], ["Ga", 0.8333, 0.5, 0.4235], ["Ga", 0.0, 0.8333, 0.4235], ["Ga", 1.0, 0.3333, 0.4235], ["N", 0.0, 0.5, 0.4101], ["N", 0.1667, 0.8333, 0.4101], ["N", 0.0, 0.0, 0.4101], ["N", 0.1667, 0.3333, 0.4101], ["N", 0.3333, 0.6667, 0.4101], ["N", 0.3333, 0.1667, 0.4101], ["N", 0.5, 0.5, 0.4101], ["N", 0.6667, 0.8333, 0.4101], ["N", 0.5, 0.0, 0.4101], ["N", 0.6667, 0.3333, 0.4101], ["N", 0.8333, 0.6667, 0.4101], ["N", 0.8333, 0.1667, 0.4101], ["Ga", 0.0, 0.5, 0.3692], ["Ga", 0.1667, 0.8333, 0.3692], ["Ga", 0.0, 0.0, 0.3692], ["Ga", 0.1667, 0.3333, 0.3692], ["Ga", 0.3333, 0.6667, 0.3692], ["Ga", 0.3333, 0.1667, 0.3692], ["Ga", 0.5, 0.5, 0.3692], ["Ga", 0.6667, 0.8333, 0.3692], ["Ga", 0.5, 0.0, 0.3692], ["Ga", 0.6667, 0.3333, 0.3692], ["Ga", 0.8333, 0.6667, 0.3692], ["Ga", 0.8333, 0.1667, 0.3692], ["N", 0.1667, 0.6667, 0.3559], ["N", 0.3333, 1.0, 0.3559], ["N", 0.1667, 0.1667, 0.3559], ["N", 0.3333, 0.5, 0.3559], ["N", 0.5, 0.8333, 0.3559], ["N", 0.5, 0.3333, 0.3559], ["N", 0.6667, 0.6667, 0.3559], ["N", 0.8333, 1.0, 0.3559], ["N", 0.6667, 0.1667, 0.3559], ["N", 0.8333, 0.5, 0.3559], ["N", 0.0, 0.8333, 0.3559], ["N", 1.0, 0.3333, 0.3559], ["H", 0.3333, 1.0, 0.3345], ["H", 0.1667, 0.1667, 0.3345], ["H", 0.3333, 0.5, 0.3345], ["H", 0.5, 0.8333, 0.3345], ["H", 0.6667, 0.6667, 0.3345], ["H", 0.6667, 0.1667, 0.3345], ["H", 0.8333, 0.5, 0.3345], ["H", 0.0, 0.8333, 0.3345], ["H", 1.0, 0.3333, 0.3345], ["Ga", 0.0014, 0.4976, 0.0024], ["Ga", 0.1691, 0.8357, 1.0], ["Ga", 0.0054, 0.0053, 0.9989], ["Ga", 0.1639, 0.335, 0.9987], ["Ga", 0.3369, 0.6694, 0.9995], ["Ga", 0.3374, 0.1718, 0.9987], ["Ga", 0.5049, 0.5005, 0.0016], ["Ga", 0.6632, 0.8206, 0.0019], ["Ga", 0.5026, 0.9978, 0.0027], ["Ga", 0.6673, 0.3333, 0.0006], ["Ga", 0.8424, 0.6627, 0.0004], ["Ga", 0.8281, 0.1584, 0.9999], ["N", 0.1675, 0.667, 0.0135], ["N", 0.3368, 0.0031, 0.0129], ["N", 0.1724, 0.1728, 0.0132], ["N", 0.3368, 0.5021, 0.0123], ["N", 0.5023, 0.832, 0.0149], ["N", 0.502, 0.3339, 0.0145], ["N", 0.6759, 0.6609, 0.0147], ["N", 0.8308, 0.9926, 0.0127], ["N", 0.6664, 0.166, 0.0137], ["N", 0.8349, 0.495, 0.0147], ["N", 0.0024, 0.8369, 0.013], ["N", 0.9936, 0.3254, 0.0136], ["Ga", 0.1672, 0.6673, 0.0542], ["Ga", 0.3335, 0.001, 0.054], ["Ga", 0.168, 0.168, 0.0537], ["Ga", 0.3336, 0.5002, 0.0537], ["Ga", 0.5001, 0.8327, 0.055], ["Ga", 0.5, 0.3331, 0.0545], ["Ga", 0.6682, 0.6655, 0.0549], ["Ga", 0.8334, 0.999, 0.0538], ["Ga", 0.6672, 0.1672, 0.0545], ["Ga", 0.8331, 0.4993, 0.0548], ["Ga", 0.0001, 0.8343, 0.0539], ["Ga", 0.9991, 0.3317, 0.0543], ["N", 0.0, 0.5, 0.0676], ["N", 0.1667, 0.8333, 0.0676], ["N", 0.0, 0.0, 0.0676], ["N", 0.1667, 0.3333, 0.0676], ["N", 0.3333, 0.6667, 0.0676], ["N", 0.3333, 0.1667, 0.0676], ["N", 0.5, 0.5, 0.0676], ["N", 0.6667, 0.8333, 0.0676], ["N", 0.5, 0.0, 0.0676], ["N", 0.6667, 0.3333, 0.0676], ["N", 0.8333, 0.6667, 0.0676], ["N", 0.8333, 0.1667, 0.0676], ["Ga", 0.0, 0.5, 0.1085], ["Ga", 0.1667, 0.8333, 0.1085], ["Ga", 0.0, 0.0, 0.1085], ["Ga", 0.1667, 0.3333, 0.1085], ["Ga", 0.3333, 0.6667, 0.1085], ["Ga", 0.3333, 0.1667, 0.1085], ["Ga", 0.5, 0.5, 0.1085], ["Ga", 0.6667, 0.8333, 0.1085], ["Ga", 0.5, 0.0, 0.1085], ["Ga", 0.6667, 0.3333, 0.1085], ["Ga", 0.8333, 0.6667, 0.1085], ["Ga", 0.8333, 0.1667, 0.1085], ["N", 0.1667, 0.6667, 0.1219], ["N", 0.3333, 1.0, 0.1219], ["N", 0.1667, 0.1667, 0.1219], ["N", 0.3333, 0.5, 0.1219], ["N", 0.5, 0.8333, 0.1219], ["N", 0.5, 0.3333, 0.1219], ["N", 0.6667, 0.6667, 0.1219], ["N", 0.8333, 1.0, 0.1219], ["N", 0.6667, 0.1667, 0.1219], ["N", 0.8333, 0.5, 0.1219], ["N", 0.0, 0.8333, 0.1219], ["N", 1.0, 0.3333, 0.1219], ["Ga", 0.1667, 0.6667, 0.1628], ["Ga", 0.3333, 1.0, 0.1628], ["Ga", 0.1667, 0.1667, 0.1628], ["Ga", 0.3333, 0.5, 0.1628], ["Ga", 0.5, 0.8333, 0.1628], ["Ga", 0.5, 0.3333, 0.1628], ["Ga", 0.6667, 0.6667, 0.1628], ["Ga", 0.8333, 1.0, 0.1628], ["Ga", 0.6667, 0.1667, 0.1628], ["Ga", 0.8333, 0.5, 0.1628], ["Ga", 0.0, 0.8333, 0.1628], ["Ga", 1.0, 0.3333, 0.1628], ["N", 0.0, 0.5, 0.1762], ["N", 0.1667, 0.8333, 0.1762], ["N", 0.0, 0.0, 0.1762], ["N", 0.1667, 0.3333, 0.1762], ["N", 0.3333, 0.6667, 0.1762], ["N", 0.3333, 0.1667, 0.1762], ["N", 0.5, 0.5, 0.1762], ["N", 0.6667, 0.8333, 0.1762], ["N", 0.5, 0.0, 0.1762], ["N", 0.6667, 0.3333, 0.1762], ["N", 0.8333, 0.6667, 0.1762], ["N", 0.8333, 0.1667, 0.1762], ["Ga", 0.0, 0.5, 0.2171], ["Ga", 0.1667, 0.8333, 0.2171], ["Ga", 0.0, 0.0, 0.2171], ["Ga", 0.1667, 0.3333, 0.2171], ["Ga", 0.3333, 0.6667, 0.2171], ["Ga", 0.3333, 0.1667, 0.2171], ["Ga", 0.5, 0.5, 0.2171], ["Ga", 0.6667, 0.8333, 0.2171], ["Ga", 0.5, 0.0, 0.2171], ["Ga", 0.6667, 0.3333, 0.2171], ["Ga", 0.8333, 0.6667, 0.2171], ["Ga", 0.8333, 0.1667, 0.2171], ["N", 0.1667, 0.6667, 0.2305], ["N", 0.3333, 1.0, 0.2305], ["N", 0.1667, 0.1667, 0.2305], ["N", 0.3333, 0.5, 0.2305], ["N", 0.5, 0.8333, 0.2305], ["N", 0.5, 0.3333, 0.2305], ["N", 0.6667, 0.6667, 0.2305], ["N", 0.8333, 1.0, 0.2305], ["N", 0.6667, 0.1667, 0.2305], ["N", 0.8333, 0.5, 0.2305], ["N", 0.0, 0.8333, 0.2305], ["N", 1.0, 0.3333, 0.2305], ["H", 0.3333, 1.0, 0.2518], ["H", 0.1667, 0.1667, 0.2518], ["H", 0.3333, 0.5, 0.2518], ["H", 0.5, 0.8333, 0.2518], ["H", 0.6667, 0.6667, 0.2518], ["H", 0.6667, 0.1667, 0.2518], ["H", 0.8333, 0.5, 0.2518], ["H", 0.0, 0.8333, 0.2518], ["H", 1.0, 0.3333, 0.2518], ["B", 0.6329, 0.1347, 0.6262], ["O", 0.2048, 0.4201, 0.6251], ["O", 0.8459, 0.877, 0.793], ["O", 0.6267, 0.2168, 0.6913], ["O", 0.2352, 0.7549, 0.8421], ["O", 0.3319, 0.7257, 0.9636], ["O", 0.8412, 0.2044, 0.8915], ["O", 0.0281, 0.3914, 0.9237], ["B", 0.771, 0.486, 0.7915], ["O", 0.4243, 0.155, 0.8728], ["Si", 0.6671, 0.5464, 0.8391], ["Si", 0.9994, 0.2644, 0.9028], ["O", 0.2901, 0.9898, 0.7706], ["Si", 0.5175, 0.3355, 0.9483], ["O", 0.5854, 0.0837, 0.7333], ["B", 0.5902, 0.6329, 0.9509], ["O", 0.2211, 0.1723, 0.8505], ["O", 0.8977, 0.0215, 0.6717], ["O", 0.2986, 0.5191, 0.7085], ["O", 0.5873, 0.7257, 0.9687], ["O", 0.2475, 0.8911, 0.7045], ["O", 0.7763, 0.6867, 0.8559], ["Si", 0.0042, 0.1426, 0.6499], ["Si", 0.5901, 0.4125, 0.7456], ["O", 0.1071, 0.3311, 0.8773], ["B", 0.6852, 0.8148, 0.7255], ["O", 0.9931, 0.5076, 0.9618], ["Si", 0.1883, 0.0016, 0.7021], ["O", 0.5517, 0.7056, 0.7238], ["O", 0.1663, 0.8736, 0.9633], ["B", 0.9166, 0.9425, 0.8166], ["O", 0.2255, 0.6394, 0.7941], ["B", 0.3995, 0.8615, 0.6338], ["O", 0.6452, 0.6699, 0.925], ["O", 0.3307, 0.5672, 0.7601], ["O", 0.3032, 0.1332, 0.6267], ["O", 0.9936, 0.2812, 0.6532], ["O", 0.8669, 0.4409, 0.6801], ["O", 0.3244, 0.8747, 0.9293], ["O", 0.9435, 0.5889, 0.9196], ["B", 0.9014, 0.9341, 0.6914], ["O", 0.6491, 0.1893, 0.7782], ["O", 0.6499, 0.3357, 0.9625], ["O", 0.4873, 0.9744, 0.6901], ["O", 0.0638, 0.6902, 0.6651], ["O", 0.6173, 0.2467, 0.6233], ["O", 0.891, 0.2693, 0.7818], ["O", 0.8481, 0.9207, 0.8415], ["O", 0.1428, 0.8201, 0.6229], ["O", 0.7253, 0.8977, 0.7487], ["B", 0.9283, 0.5809, 0.948], ["B", 0.2616, 0.0868, 0.7573], ["O", 0.2203, 0.0892, 0.731], ["O", 0.1622, 0.504, 0.6689], ["O", 0.642, 0.8089, 0.623], ["B", 0.7281, 0.2178, 0.8976], ["O", 0.5727, 0.4258, 0.8614], ["O", 0.0796, 0.4655, 0.7626], ["B", 0.7284, 0.7625, 0.6309], ["O", 0.2881, 0.0882, 0.6756], ["Si", 0.2517, 0.6337, 0.827], ["B", 0.5144, 0.668, 0.8153], ["B", 0.0952, 0.4168, 0.6455], ["O", 0.6723, 0.4861, 0.7741], ["O", 0.6416, 0.1471, 0.9197], ["Si", 0.5512, 0.305, 0.8831], ["B", 0.3415, 0.4568, 0.6364], ["B", 0.1096, 0.3567, 0.8494], ["O", 0.0571, 0.6846, 0.8765], ["O", 0.0223, 0.929, 0.6966], ["O", 0.4956, 0.9928, 0.6245], ["O", 0.3718, 0.2178, 0.9614], ["B", 0.0319, 0.7028, 0.9036], ["B", 0.7939, 0.8164, 0.8606], ["Si", 0.2964, 0.0782, 0.8511], ["B", 0.1176, 0.1537, 0.8326], ["O", 0.0129, 0.4841, 0.6299], ["O", 0.7594, 0.8514, 0.8851], ["B", 0.7573, 0.1639, 0.7842], ["O", 0.8681, 0.6369, 0.9632], ["O", 0.5685, 0.7656, 0.7944], ["B", 0.71, 0.5559, 0.653], ["B", 0.1602, 0.787, 0.8601], ["O", 0.7085, 0.4483, 0.7217], ["B", 0.9773, 0.0488, 0.9396], ["O", 0.8515, 0.8002, 0.6166], ["O", 0.1874, 0.9216, 0.8616], ["O", 0.9809, 0.1, 0.6175], ["O", 0.152, 0.4212, 0.9663], ["O", 0.1637, 0.1861, 0.658], ["O", 0.407, 0.6556, 0.8315], ["B", 0.3868, 0.8486, 0.9512], ["Si", 0.9408, 0.5397, 0.6534], ["O", 0.3088, 0.8515, 0.6583], ["B", 0.3487, 0.9107, 0.6859], ["O", 0.7579, 0.5, 0.8196], ["O", 0.8765, 0.9102, 0.936], ["O", 0.6949, 0.2983, 0.8817], ["B", 0.2747, 0.5044, 0.6806], ["O", 0.1013, 0.8323, 0.9158], ["O", 0.0779, 0.2514, 0.8306], ["O", 0.7456, 0.1221, 0.624], ["O", 0.8856, 0.4832, 0.7811], ["O", 0.7798, 0.8431, 0.7047], ["O", 0.7901, 0.1296, 0.9622], ["Si", 0.4141, 0.5606, 0.7327], ["B", 0.0631, 0.4363, 0.9499], ["Si", 0.6587, 0.0479, 0.9421], ["O", 0.0401, 0.0906, 0.9647], ["O", 0.3507, 0.7384, 0.6221], ["O", 0.1393, 0.4839, 0.8399], ["O", 0.3481, 0.0718, 0.8195], ["O", 0.5214, 0.3401, 0.9146], ["O", 0.5297, 0.4921, 0.9603], ["B", 0.9512, 0.4093, 0.7754], ["O", 0.2788, 0.174, 0.7801], ["B", 0.1968, 0.8625, 0.9366], ["O", 0.684, 0.6616, 0.6516], ["Si", 0.7133, 0.8906, 0.7822], ["Si", 0.734, 0.8373, 0.9179], ["B", 0.5683, 0.0946, 0.7054], ["Si", 0.7087, 0.3859, 0.6912], ["B", 0.1616, 0.783, 0.6477], ["O", 0.7294, 0.0363, 0.7931], ["O", 0.568, 0.5831, 0.8206], ["O", 0.5132, 0.2425, 0.7482], ["B", 0.2119, 0.5573, 0.7715], ["B", 0.2541, 0.1384, 0.6518], ["O", 0.82, 0.5578, 0.6375], ["O", 0.0134, 0.142, 0.9178], ["O", 0.3667, 0.4901, 0.6638], ["O", 0.6479, 0.9164, 0.9254], ["B", 0.5812, 0.1697, 0.7536], ["O", 0.5121, 0.9706, 0.9621], ["O", 0.4723, 0.453, 0.7384], ["O", 0.055, 0.0363, 0.8159], ["O", 0.4384, 0.4522, 0.6208], ["B", 0.3083, 0.0777, 0.7934], ["O", 0.6359, 0.4471, 0.6707]]}, "structure_after_r2scan": {"lattice_angstrom": [[9.567, 5.524, 0.0], [-9.567, 5.524, 0.0], [0.0, 0.0, 47.853]], "sites_fractional": [["Ga", 0.9986, 0.4975, 0.588], ["Ga", 0.1654, 0.8339, 0.5847], ["Ga", 0.987, 0.9943, 0.5884], ["Ga", 0.1652, 0.3336, 0.5872], ["Ga", 0.3349, 0.6725, 0.5854], ["Ga", 0.3294, 0.1656, 0.5885], ["Ga", 0.4921, 0.4952, 0.5846], ["Ga", 0.6623, 0.8323, 0.5848], ["Ga", 0.4998, 0.9999, 0.5818], ["Ga", 0.6611, 0.3262, 0.5872], ["Ga", 0.8361, 0.6795, 0.587], ["Ga", 0.8302, 0.1565, 0.5887], ["N", 0.1622, 0.6632, 0.5735], ["N", 0.3322, 0.0011, 0.5729], ["N", 0.166, 0.1677, 0.5739], ["N", 0.3282, 0.5031, 0.5722], ["N", 0.4987, 0.8338, 0.5709], ["N", 0.4972, 0.3291, 0.5734], ["N", 0.6611, 0.6609, 0.5726], ["N", 0.8271, 0.996, 0.5716], ["N", 0.6683, 0.1665, 0.5714], ["N", 0.8319, 0.5024, 0.5764], ["N", 0.0041, 0.8385, 0.5719], ["N", 0.9954, 0.3302, 0.5752], ["Ga", 0.1658, 0.6658, 0.5323], ["Ga", 0.3327, 0.001, 0.5319], ["Ga", 0.1667, 0.1667, 0.5331], ["Ga", 0.3324, 0.5003, 0.5319], ["Ga", 0.5005, 0.8331, 0.5309], ["Ga", 0.4994, 0.3318, 0.5326], ["Ga", 0.6661, 0.6658, 0.5321], ["Ga", 0.8331, 0.0002, 0.5319], ["Ga", 0.6681, 0.1673, 0.5316], ["Ga", 0.833, 0.5005, 0.5334], ["Ga", 0.0004, 0.835, 0.5318], ["Ga", 0.999, 0.3321, 0.5331], ["N", 0.0, 0.5, 0.5187], ["N", 0.1667, 0.8333, 0.5187], ["N", 0.0, 0.0, 0.5187], ["N", 0.1667, 0.3333, 0.5187], ["N", 0.3333, 0.6667, 0.5187], ["N", 0.3333, 0.1667, 0.5187], ["N", 0.5, 0.5, 0.5187], ["N", 0.6667, 0.8333, 0.5187], ["N", 0.5, 0.0, 0.5187], ["N", 0.6667, 0.3333, 0.5187], ["N", 0.8333, 0.6667, 0.5187], ["N", 0.8333, 0.1667, 0.5187], ["Ga", 0.0, 0.5, 0.4778], ["Ga", 0.1667, 0.8333, 0.4778], ["Ga", 0.0, 0.0, 0.4778], ["Ga", 0.1667, 0.3333, 0.4778], ["Ga", 0.3333, 0.6667, 0.4778], ["Ga", 0.3333, 0.1667, 0.4778], ["Ga", 0.5, 0.5, 0.4778], ["Ga", 0.6667, 0.8333, 0.4778], ["Ga", 0.5, 0.0, 0.4778], ["Ga", 0.6667, 0.3333, 0.4778], ["Ga", 0.8333, 0.6667, 0.4778], ["Ga", 0.8333, 0.1667, 0.4778], ["N", 0.1667, 0.6667, 0.4644], ["N", 0.3333, 1.0, 0.4644], ["N", 0.1667, 0.1667, 0.4644], ["N", 0.3333, 0.5, 0.4644], ["N", 0.5, 0.8333, 0.4644], ["N", 0.5, 0.3333, 0.4644], ["N", 0.6667, 0.6667, 0.4644], ["N", 0.8333, 1.0, 0.4644], ["N", 0.6667, 0.1667, 0.4644], ["N", 0.8333, 0.5, 0.4644], ["N", 0.0, 0.8333, 0.4644], ["N", 1.0, 0.3333, 0.4644], ["Ga", 0.1667, 0.6667, 0.4235], ["Ga", 0.3333, 1.0, 0.4235], ["Ga", 0.1667, 0.1667, 0.4235], ["Ga", 0.3333, 0.5, 0.4235], ["Ga", 0.5, 0.8333, 0.4235], ["Ga", 0.5, 0.3333, 0.4235], ["Ga", 0.6667, 0.6667, 0.4235], ["Ga", 0.8333, 1.0, 0.4235], ["Ga", 0.6667, 0.1667, 0.4235], ["Ga", 0.8333, 0.5, 0.4235], ["Ga", 0.0, 0.8333, 0.4235], ["Ga", 1.0, 0.3333, 0.4235], ["N", 0.0, 0.5, 0.4101], ["N", 0.1667, 0.8333, 0.4101], ["N", 0.0, 0.0, 0.4101], ["N", 0.1667, 0.3333, 0.4101], ["N", 0.3333, 0.6667, 0.4101], ["N", 0.3333, 0.1667, 0.4101], ["N", 0.5, 0.5, 0.4101], ["N", 0.6667, 0.8333, 0.4101], ["N", 0.5, 0.0, 0.4101], ["N", 0.6667, 0.3333, 0.4101], ["N", 0.8333, 0.6667, 0.4101], ["N", 0.8333, 0.1667, 0.4101], ["Ga", 0.0, 0.5, 0.3692], ["Ga", 0.1667, 0.8333, 0.3692], ["Ga", 0.0, 0.0, 0.3692], ["Ga", 0.1667, 0.3333, 0.3692], ["Ga", 0.3333, 0.6667, 0.3692], ["Ga", 0.3333, 0.1667, 0.3692], ["Ga", 0.5, 0.5, 0.3692], ["Ga", 0.6667, 0.8333, 0.3692], ["Ga", 0.5, 0.0, 0.3692], ["Ga", 0.6667, 0.3333, 0.3692], ["Ga", 0.8333, 0.6667, 0.3692], ["Ga", 0.8333, 0.1667, 0.3692], ["N", 0.1667, 0.6667, 0.3559], ["N", 0.3333, 1.0, 0.3559], ["N", 0.1667, 0.1667, 0.3559], ["N", 0.3333, 0.5, 0.3559], ["N", 0.5, 0.8333, 0.3559], ["N", 0.5, 0.3333, 0.3559], ["N", 0.6667, 0.6667, 0.3559], ["N", 0.8333, 1.0, 0.3559], ["N", 0.6667, 0.1667, 0.3559], ["N", 0.8333, 0.5, 0.3559], ["N", 0.0, 0.8333, 0.3559], ["N", 1.0, 0.3333, 0.3559], ["H", 0.3333, 1.0, 0.3345], ["H", 0.1667, 0.1667, 0.3345], ["H", 0.3333, 0.5, 0.3345], ["H", 0.5, 0.8333, 0.3345], ["H", 0.6667, 0.6667, 0.3345], ["H", 0.6667, 0.1667, 0.3345], ["H", 0.8333, 0.5, 0.3345], ["H", 0.0, 0.8333, 0.3345], ["H", 1.0, 0.3333, 0.3345], ["Ga", 0.0009, 0.4984, 0.0017], ["Ga", 0.169, 0.8387, 1.0], ["Ga", 0.0045, 0.006, 0.999], ["Ga", 0.1637, 0.3361, 0.9984], ["Ga", 0.3358, 0.6713, 0.9992], ["Ga", 0.3369, 0.1729, 0.9983], ["Ga", 0.504, 0.5018, 0.0017], ["Ga", 0.6627, 0.822, 0.0017], ["Ga", 0.5021, 0.9992, 0.0026], ["Ga", 0.6665, 0.335, 0.0003], ["Ga", 0.8434, 0.664, 0.9998], ["Ga", 0.8271, 0.1586, 0.9992], ["N", 0.1662, 0.6684, 0.0132], ["N", 0.3374, 0.0053, 0.013], ["N", 0.1722, 0.1739, 0.0129], ["N", 0.3361, 0.5038, 0.0122], ["N", 0.5018, 0.8334, 0.0147], ["N", 0.5014, 0.3355, 0.0144], ["N", 0.6759, 0.662, 0.0141], ["N", 0.8301, 0.994, 0.0126], ["N", 0.6663, 0.1677, 0.0133], ["N", 0.835, 0.4962, 0.0143], ["N", 0.0018, 0.8378, 0.013], ["N", 0.9932, 0.3264, 0.0131], ["Ga", 0.1668, 0.6674, 0.0541], ["Ga", 0.3337, 0.0014, 0.054], ["Ga", 0.1681, 0.1682, 0.0536], ["Ga", 0.3334, 0.5004, 0.0537], ["Ga", 0.4999, 0.8329, 0.0549], ["Ga", 0.4998, 0.3331, 0.0545], ["Ga", 0.6684, 0.6657, 0.0546], ["Ga", 0.8332, 0.9993, 0.0538], ["Ga", 0.6672, 0.1675, 0.0543], ["Ga", 0.8331, 0.4995, 0.0546], ["Ga", 0.9998, 0.8342, 0.0538], ["Ga", 0.9989, 0.3319, 0.054], ["N", 0.0, 0.5, 0.0676], ["N", 0.1667, 0.8333, 0.0676], ["N", 0.0, 0.0, 0.0676], ["N", 0.1667, 0.3333, 0.0676], ["N", 0.3333, 0.6667, 0.0676], ["N", 0.3333, 0.1667, 0.0676], ["N", 0.5, 0.5, 0.0676], ["N", 0.6667, 0.8333, 0.0676], ["N", 0.5, 0.0, 0.0676], ["N", 0.6667, 0.3333, 0.0676], ["N", 0.8333, 0.6667, 0.0676], ["N", 0.8333, 0.1667, 0.0676], ["Ga", 0.0, 0.5, 0.1085], ["Ga", 0.1667, 0.8333, 0.1085], ["Ga", 0.0, 0.0, 0.1085], ["Ga", 0.1667, 0.3333, 0.1085], ["Ga", 0.3333, 0.6667, 0.1085], ["Ga", 0.3333, 0.1667, 0.1085], ["Ga", 0.5, 0.5, 0.1085], ["Ga", 0.6667, 0.8333, 0.1085], ["Ga", 0.5, 0.0, 0.1085], ["Ga", 0.6667, 0.3333, 0.1085], ["Ga", 0.8333, 0.6667, 0.1085], ["Ga", 0.8333, 0.1667, 0.1085], ["N", 0.1667, 0.6667, 0.1219], ["N", 0.3333, 1.0, 0.1219], ["N", 0.1667, 0.1667, 0.1219], ["N", 0.3333, 0.5, 0.1219], ["N", 0.5, 0.8333, 0.1219], ["N", 0.5, 0.3333, 0.1219], ["N", 0.6667, 0.6667, 0.1219], ["N", 0.8333, 1.0, 0.1219], ["N", 0.6667, 0.1667, 0.1219], ["N", 0.8333, 0.5, 0.1219], ["N", 0.0, 0.8333, 0.1219], ["N", 1.0, 0.3333, 0.1219], ["Ga", 0.1667, 0.6667, 0.1628], ["Ga", 0.3333, 1.0, 0.1628], ["Ga", 0.1667, 0.1667, 0.1628], ["Ga", 0.3333, 0.5, 0.1628], ["Ga", 0.5, 0.8333, 0.1628], ["Ga", 0.5, 0.3333, 0.1628], ["Ga", 0.6667, 0.6667, 0.1628], ["Ga", 0.8333, 1.0, 0.1628], ["Ga", 0.6667, 0.1667, 0.1628], ["Ga", 0.8333, 0.5, 0.1628], ["Ga", 0.0, 0.8333, 0.1628], ["Ga", 1.0, 0.3333, 0.1628], ["N", 0.0, 0.5, 0.1762], ["N", 0.1667, 0.8333, 0.1762], ["N", 0.0, 0.0, 0.1762], ["N", 0.1667, 0.3333, 0.1762], ["N", 0.3333, 0.6667, 0.1762], ["N", 0.3333, 0.1667, 0.1762], ["N", 0.5, 0.5, 0.1762], ["N", 0.6667, 0.8333, 0.1762], ["N", 0.5, 0.0, 0.1762], ["N", 0.6667, 0.3333, 0.1762], ["N", 0.8333, 0.6667, 0.1762], ["N", 0.8333, 0.1667, 0.1762], ["Ga", 0.0, 0.5, 0.2171], ["Ga", 0.1667, 0.8333, 0.2171], ["Ga", 0.0, 0.0, 0.2171], ["Ga", 0.1667, 0.3333, 0.2171], ["Ga", 0.3333, 0.6667, 0.2171], ["Ga", 0.3333, 0.1667, 0.2171], ["Ga", 0.5, 0.5, 0.2171], ["Ga", 0.6667, 0.8333, 0.2171], ["Ga", 0.5, 0.0, 0.2171], ["Ga", 0.6667, 0.3333, 0.2171], ["Ga", 0.8333, 0.6667, 0.2171], ["Ga", 0.8333, 0.1667, 0.2171], ["N", 0.1667, 0.6667, 0.2305], ["N", 0.3333, 1.0, 0.2305], ["N", 0.1667, 0.1667, 0.2305], ["N", 0.3333, 0.5, 0.2305], ["N", 0.5, 0.8333, 0.2305], ["N", 0.5, 0.3333, 0.2305], ["N", 0.6667, 0.6667, 0.2305], ["N", 0.8333, 1.0, 0.2305], ["N", 0.6667, 0.1667, 0.2305], ["N", 0.8333, 0.5, 0.2305], ["N", 0.0, 0.8333, 0.2305], ["N", 1.0, 0.3333, 0.2305], ["H", 0.3333, 1.0, 0.2518], ["H", 0.1667, 0.1667, 0.2518], ["H", 0.3333, 0.5, 0.2518], ["H", 0.5, 0.8333, 0.2518], ["H", 0.6667, 0.6667, 0.2518], ["H", 0.6667, 0.1667, 0.2518], ["H", 0.8333, 0.5, 0.2518], ["H", 0.0, 0.8333, 0.2518], ["H", 1.0, 0.3333, 0.2518], ["B", 0.6359, 0.1385, 0.6264], ["O", 0.2082, 0.4231, 0.6256], ["O", 0.8455, 0.8878, 0.8019], ["O", 0.6266, 0.2271, 0.6911], ["O", 0.2569, 0.7832, 0.8421], ["O", 0.3258, 0.7288, 0.9635], ["O", 0.8347, 0.2048, 0.893], ["O", 0.0354, 0.3956, 0.9222], ["B", 0.782, 0.5036, 0.7913], ["O", 0.4401, 0.1844, 0.8705], ["Si", 0.6909, 0.5737, 0.8397], ["Si", 0.9943, 0.2608, 0.9025], ["O", 0.3223, 0.0055, 0.7689], ["Si", 0.5175, 0.3437, 0.9482], ["O", 0.5935, 0.096, 0.7329], ["B", 0.5845, 0.6384, 0.9504], ["O", 0.2428, 0.1955, 0.8438], ["O", 0.9054, 0.0219, 0.6711], ["O", 0.3115, 0.5386, 0.709], ["O", 0.5849, 0.7327, 0.9682], ["O", 0.2524, 0.8933, 0.7041], ["O", 0.8103, 0.7138, 0.8548], ["Si", 0.0094, 0.1462, 0.6498], ["Si", 0.5994, 0.4281, 0.7455], ["O", 0.0925, 0.305, 0.8755], ["B", 0.7002, 0.8238, 0.7278], ["O", 0.9965, 0.5084, 0.9609], ["Si", 0.1949, 0.0049, 0.702], ["O", 0.562, 0.7252, 0.7262], ["O", 0.1701, 0.8915, 0.964], ["B", 0.9418, 0.9801, 0.8204], ["O", 0.2261, 0.6167, 0.8002], ["B", 0.4046, 0.8626, 0.6338], ["O", 0.6343, 0.6735, 0.924], ["O", 0.3418, 0.5823, 0.7617], ["O", 0.3074, 0.1354, 0.6262], ["O", 0.9988, 0.2846, 0.6541], ["O", 0.8691, 0.4471, 0.68], ["O", 0.318, 0.8786, 0.9293], ["O", 0.9672, 0.6089, 0.9192], ["B", 0.9085, 0.9387, 0.6918], ["O", 0.6665, 0.2091, 0.7768], ["O", 0.6505, 0.3448, 0.9623], ["O", 0.4934, 0.9841, 0.6898], ["O", 0.0685, 0.6946, 0.6649], ["O", 0.6177, 0.2484, 0.6232], ["O", 0.9079, 0.2913, 0.7816], ["O", 0.9212, 0.9599, 0.8485], ["O", 0.1505, 0.8244, 0.6229], ["O", 0.7543, 0.8984, 0.7518], ["B", 0.9407, 0.5904, 0.9473], ["B", 0.2818, 0.096, 0.7564], ["O", 0.2341, 0.0958, 0.7306], ["O", 0.167, 0.508, 0.6696], ["O", 0.6481, 0.8179, 0.6229], ["B", 0.7263, 0.2259, 0.8988], ["O", 0.5974, 0.4577, 0.8628], ["O", 0.0927, 0.4915, 0.7621], ["B", 0.7352, 0.7728, 0.6309], ["O", 0.2911, 0.0894, 0.6751], ["Si", 0.2732, 0.6521, 0.8322], ["B", 0.5337, 0.6944, 0.8175], ["B", 0.1002, 0.4197, 0.6463], ["O", 0.6814, 0.5012, 0.774], ["O", 0.6339, 0.1524, 0.9199], ["Si", 0.5642, 0.3292, 0.8833], ["B", 0.3444, 0.4585, 0.6371], ["B", 0.1387, 0.3869, 0.8523], ["O", 0.0804, 0.7137, 0.8768], ["O", 0.0288, 0.9335, 0.6976], ["O", 0.5, 0.994, 0.6243], ["O", 0.3725, 0.2235, 0.9611], ["B", 0.048, 0.7273, 0.9036], ["B", 0.8308, 0.8412, 0.8626], ["Si", 0.3153, 0.1019, 0.8486], ["B", 0.1479, 0.2049, 0.8274], ["O", 0.0158, 0.4867, 0.6301], ["O", 0.763, 0.8572, 0.8845], ["B", 0.7744, 0.1842, 0.7832], ["O", 0.8775, 0.6429, 0.9626], ["O", 0.5779, 0.7873, 0.7957], ["B", 0.7164, 0.566, 0.6529], ["B", 0.1815, 0.8154, 0.8601], ["O", 0.7156, 0.4633, 0.7212], ["B", 0.9678, 0.0469, 0.9401], ["O", 0.8562, 0.807, 0.6161], ["O", 0.2055, 0.9493, 0.8607], ["O", 0.9851, 0.1067, 0.6173], ["O", 0.153, 0.4188, 0.9654], ["O", 0.1693, 0.1898, 0.6574], ["O", 0.4326, 0.6849, 0.8352], ["B", 0.3806, 0.8516, 0.9511], ["Si", 0.9446, 0.545, 0.6533], ["O", 0.3149, 0.8527, 0.6584], ["B", 0.3547, 0.9146, 0.6857], ["O", 0.7704, 0.5176, 0.8193], ["O", 0.862, 0.9097, 0.937], ["O", 0.7048, 0.3169, 0.8837], ["B", 0.2814, 0.5119, 0.6814], ["O", 0.1028, 0.8558, 0.9162], ["O", 0.1449, 0.3272, 0.8276], ["O", 0.7506, 0.1293, 0.6241], ["O", 0.8963, 0.5022, 0.7805], ["O", 0.7869, 0.8527, 0.7055], ["O", 0.7833, 0.1267, 0.9615], ["Si", 0.4239, 0.5781, 0.7339], ["B", 0.067, 0.4376, 0.9488], ["Si", 0.6513, 0.0493, 0.9413], ["O", 0.0344, 0.089, 0.9647], ["O", 0.3559, 0.7394, 0.6222], ["O", 0.1767, 0.5239, 0.8531], ["O", 0.3723, 0.0826, 0.8183], ["O", 0.5229, 0.3541, 0.9145], ["O", 0.5274, 0.4984, 0.9602], ["B", 0.9646, 0.431, 0.7752], ["O", 0.2925, 0.1777, 0.7797], ["B", 0.197, 0.8794, 0.9371], ["O", 0.6928, 0.6737, 0.6519], ["Si", 0.7295, 0.9059, 0.7847], ["Si", 0.726, 0.8412, 0.917], ["B", 0.572, 0.105, 0.7051], ["Si", 0.7119, 0.3958, 0.691], ["B", 0.168, 0.7865, 0.6477], ["O", 0.7466, 0.0565, 0.7918], ["O", 0.5916, 0.6127, 0.822], ["O", 0.5245, 0.2579, 0.7477], ["B", 0.2217, 0.5632, 0.7742], ["B", 0.2584, 0.1409, 0.6513], ["O", 0.8251, 0.5659, 0.6373], ["O", 0.0047, 0.138, 0.9181], ["O", 0.3685, 0.4891, 0.6647], ["O", 0.6385, 0.9203, 0.9231], ["B", 0.5934, 0.1852, 0.7528], ["O", 0.5066, 0.9729, 0.9617], ["O", 0.4818, 0.4691, 0.7386], ["O", 0.0549, 0.0968, 0.8109], ["O", 0.4428, 0.458, 0.6212], ["B", 0.3331, 0.0881, 0.7921], ["O", 0.6399, 0.4565, 0.6703]]}, "definitions": "The barrier for holes is the channel's valence edge less the insulator's, and that for electrons is the insulator's conduction edge less the channel's. By our own rule, the glass's valence edge passes over one filled level for every 20 anions, which in oxides usually puts it 0.2 to 0.7 eV under the highest, and with nitrogen can put it further. Its conduction edge passes over up to as many empty levels that are spread over fewer than ten atoms.", "run_times": ["r²SCAN and HSE06 on the channel's crystal (4 atoms): 11 s on 16 vCPUs (Intel Xeon).", "melt, quench and vibrations of the glass with PET-MAD, 6 runs (122 atoms): 3,796 to 4,009 s each on 4 vCPUs (AMD EPYC).", "r²SCAN relaxation of the glass in the DFT code, 6 runs (122 atoms): 417 to 1,192 s each on 16 vCPUs (AMD EPYC, Intel Xeon).", "levels of the glass in the DFT code, once with HSE06 and twice with dielectric-dependent PBE0, 6 runs (122 atoms): 204 to 392 s each on 16 vCPUs (AMD EPYC).", "melt and quench of the insulator on the channel with PET-MAD, 10 runs (307 atoms): 1,532 to 2,630 s each on 16 vCPUs (AMD EPYC).", "r²SCAN relaxation of the stack in the DFT code, 10 runs (397 atoms): 406 to 893 s each on 16 vCPUs (AMD EPYC, Intel Xeon)."]}